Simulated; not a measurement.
{"formula": "In2S3", "space_group": "I4_1md", "property": "band gap", "method": {"name": "HSE06, without phonons or spin–orbit coupling, but for the values that name the coupling", "program": "dft", "known_error": "In our tests on 150 semiconductors to which it gave 1 to 4 eV, HSE06 missed the measured gap by 0.3 eV on average, and was up to about 1 eV too narrow in ionic ones."}, "values": {"band_gap_eV": 2.88, "gap_type": "direct", "valence_top_at": "Γ", "conduction_bottom_at": "Γ", "least_direct_gap_eV": 2.88, "band_gap_with_spin_orbit_eV": 2.87}, "measured": ["Measured on In2S3 (I41/amd): band gap 2.1 eV.", "Measured on In2S3 (β, I41/amd): band gap 2.0 eV (direct).", "Measured on In2S3 (β, tetragonal, spinel type, I41/amd): smallest direct gap 2.03 eV.", "Measured on In2S3 (β, I41/amd): smallest direct gap 2.03 eV (300 K, optical)."], "structure": {"cell": {"a": 7.224, "c": 11.431}, "sites": [["In", "8b", 0, 0.2365, 0], ["S", "4a", 0, 0, 0.621], ["S", "8b", 0, 0.2473, 0.216]], "relaxed_in": "r²SCAN+rVV10", "starting_structure": "a calculated one from the Alexandria database"}, "ground_state": {"method": "r²SCAN+rVV10", "program": "dft", "energy_above_hull_meV_per_atom": 108, "band_gap_eV": 2.25, "magnetic_order": "none"}, "notes_on_the_results": {"notes": ["The gap with spin–orbit coupling is HSE06's, less the 0.01 eV that the coupling takes from the gap in r²SCAN on this structure.", "The remaining notes are on the crystal's structure and ground state.", "The crystal lies 108 meV per atom above another structure of this formula, a measured one (COD 4000813) in space group I4_1/amd."]}, "run_times": {"this_property": ["HSE06 single point with band energies (10 atoms, 32 k-points, bands at 2 k-points): 18 s on 16 vCPUs (AMD EPYC).", "r²SCAN single point, 2 runs (10 atoms): 7 s (32 k-points) and 9 s (5×5×5 k-mesh) on 4 vCPUs (AMD EPYC).", "r²SCAN single point with band energies, 2 runs (10 atoms, 32 k-points): 7 s (bands at 3 k-points) and 18 s (bands at 42 k-points) on 4 vCPUs (AMD EPYC).", "r²SCAN+SOC single point with band energies (10 atoms, 32 k-points, with a search for the band edges over many further k-points): 24 s on 16 vCPUs (AMD EPYC).", "Together these used 14 vCPU-minutes.", "Of these, the runs added for a study of the band edges with spin–orbit coupling (methods run: r²SCAN, r²SCAN+SOC) used 9.1 vCPU-minutes.", "A calculation may also rest on runs that weren't added for it."]}}